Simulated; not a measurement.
{"formula": "K2NaInBr4", "space_group": "P2/m", "property": "electric field gradients and quadrupole couplings", "method": {"name": "r²SCAN+rVV10", "program": "dft", "known_error": "In our tests on 74 crystals, 83 quadrupole couplings of various elements lay typically 10% from the measured ones, and within 25% four times in five, though small ones can be far off."}, "notes": ["The gradients are for atoms at rest. Vzz is the tensor's principal value of largest size. A coupling is the size of eQVzz/h, for the isotope's tabulated quadrupole moment Q (Stone, IAEA, INDC(NDS)-0833, 2021). A site's number counts its element's sites in the structure's order.", "Spin–orbit coupling is left out, which can move the gradients at and beside In. In our tests it moved some heavy elements' by next to nothing, and Bi's in Bi₂Se₃ by over half.", "The remaining notes are on the crystal's structure and ground state.", "The gap of a halide in r²SCAN+rVV10 is typically 25 to 35% too narrow, by our tests."], "caution": "Some of these results are doubtful; see the notes after them.", "values": {"sites": {"K1": {"Vzz_1e21_V_per_m2": -0.44, "asymmetry": 0.94, "isotope": "39K", "quadrupole_coupling_size_MHz": 0.636, "highest_NQR_line_MHz": 0.362}, "K2": {"Vzz_1e21_V_per_m2": -0.47, "asymmetry": 0.16, "isotope": "39K", "quadrupole_coupling_size_MHz": 0.678, "highest_NQR_line_MHz": 0.341}, "Na": {"Vzz_1e21_V_per_m2": 0.124, "asymmetry": 0.16, "isotope": "23Na", "quadrupole_coupling_size_MHz": 0.311, "highest_NQR_line_MHz": 0.156}, "In": {"Vzz_1e21_V_per_m2": -1.07, "asymmetry": 0.44, "isotope": "115In", "quadrupole_coupling_size_MHz": 20.0, "highest_NQR_line_MHz": 3.29}, "Br1": {"Vzz_1e21_V_per_m2": -0.93, "asymmetry": 0.08, "Vzz_axis": "at 70° to its shortest bond (to Na)", "isotope": "79Br", "quadrupole_coupling_size_MHz": 6.95, "highest_NQR_line_MHz": 3.48}, "Br2": {"Vzz_1e21_V_per_m2": 1.19, "asymmetry": 0.44, "Vzz_axis": "along c", "isotope": "79Br", "quadrupole_coupling_size_MHz": 8.88, "highest_NQR_line_MHz": 4.58}}}, "structure": {"cell": {"a": 7.772, "b": 4.516, "c": 7.966, "beta": 109.18}, "sites": [["K", "1a", 0, 0, 0], ["K", "1f", 0, 0.5, 0.5], ["Na", "1e", 0.5, 0.5, 0], ["In", "1g", 0.5, 0, 0.5], ["Br", "2m", 0.2663, 0, 0.7694], ["Br", "2n", 0.2575, 0.5, 0.2349]], "relaxed_in": "r²SCAN+rVV10", "starting_structure": "a calculated one from the Alexandria database"}, "ground_state": {"method": "r²SCAN+rVV10", "program": "dft", "energy_above_hull_meV_per_atom": 42, "magnetic_order": "none"}, "notes_on_the_results": {"notes": ["By Löwdin's projections, Br1's p orbital along the axis of Vzz holds 1.88 electrons, and the two across it 1.90 each on average; Br2's p orbital along the axis of Vzz holds 1.88 electrons, and the two across it 1.87 each on average. These counts move charge from anions to cations, so they compare only between sites with like neighbours, and to about 0.03 electron. In our tests an imbalance of under 0.2 electron followed the gradient poorly.", "Where the asymmetry is near 1, Vzz's sign and axis say little."]}, "run_times": {"this_property": ["r²SCAN+rVV10 single point with electric field gradients (8 atoms, 144 k-points): 18 s on 4 vCPUs (Intel Xeon).", "r²SCAN+rVV10 single point (8 atoms, 144 k-points): 14 s on 4 vCPUs (AMD EPYC).", "Together these used 2.1 vCPU-minutes."]}}